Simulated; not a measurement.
{"formula": "Pb8O5(AsO4)2", "space_group": "C2/m", "property": "effective masses", "method": {"name": "r²SCAN without spin–orbit coupling or phonons, as the bare bands' conductivity masses, averaged over each edge's carriers at 300 K", "program": "The DFT code and BoltzTraP2 26.3.1", "known_error": "We have no test on bands as narrow as its holes', whose masses depend strongly on the functional, and whose real carriers often hop as small polarons, while in our tests the electrons' masses of 12 semiconductors were 8% off HSE06's."}, "notes": ["A carrier's mass is the harmonic mean over directions.", "The distance to the next band is the least at one k-point, among the states within 0.1 eV of the edge.", "Spin–orbit coupling on its heavy atoms can change the masses markedly.", "Values are capped at 50 mₑ. A heavier mass is only rough, and the interpolation's noise can make it far too light.", "Coordinates of k are in the reciprocal axes of the conventional cell.", "The remaining notes are on the crystal's structure and ground state.", "The gap in r²SCAN is typically 20 to 30% too narrow, by our tests.", "With spin–orbit coupling a gap in r²SCAN is usually too narrow, so it needn't be nearer the real one than the gap without."], "caution": "The crystal's structure or ground state is in some doubt; see the notes after the results.", "values": {"electron_mass_mₑ": 0.36, "electron_masses_by_direction_mₑ": {"at 19° from c": 0.3, "along b": 0.39, "at 19° from the normal to the bc plane": 0.41}, "electron_density_of_states_mass_mₑ": 0.35, "effective_density_of_conduction_states_at_300_K_per_cm3": 5.2e+18, "conduction_bottom_at": "Γ", "distance_to_the_next_conduction_band_eV": 0.48, "hole_mass_mₑ": 4.3, "hole_masses_by_direction_mₑ": {"along b": 2.0, "along a": 5.4, "normal to the ab plane": "over 50"}, "hole_density_of_states_mass_mₑ": 6.7, "effective_density_of_valence_states_at_300_K_per_cm3": 4.4e+20, "valence_top_at": "near k = (0, 0.67, 0.5)", "distance_to_the_next_valence_band_eV": 0.01}, "structure": {"cell": {"a": 10.846, "b": 10.513, "c": 14.744, "beta": 98.08}, "sites": [["Pb", "4i", 0.0679, 0, 0.217], ["Pb", "4i", 0.1729, 0, 0.6168], ["Pb", "4i", 0.2386, 0, 0.9831], ["Pb", "4i", 0.4271, 0, 0.8009], ["Pb", "8j", 0.0856, 0.2536, 0.4027], ["Pb", "8j", 0.1905, 0.233, 0.7957], ["As", "4g", 0, 0.2469, 0], ["As", "4i", 0.3432, 0, 0.4048], ["O", "4i", 0.1878, 0, 0.367], ["O", "4i", 0.2286, 0, 0.8337], ["O", "4i", 0.3621, 0, 0.5205], ["O", "8j", 0.0318, 0.1409, 0.7093], ["O", "8j", 0.0747, 0.1532, 0.931], ["O", "8j", 0.0974, 0.3674, 0.6388], ["O", "8j", 0.1046, 0.338, 0.067], ["O", "8j", 0.1869, 0.3586, 0.3052]], "relaxed_in": "r²SCAN", "starting_structure": "a measured one from the Crystallography Open Database"}, "ground_state": {"method": "r²SCAN", "program": "dft", "energy_above_hull_meV_per_atom": 0, "magnetic_order": "none"}, "notes_on_the_results": {"notes": ["Holes, whose edge lies at a point near k = (0, 0.67, 0.5): 2.01 mₑ along b, 5.41 along a and 82 normal to the ab plane, with a harmonic mean of 4.32. Their density-of-states mass, with all bands and valleys, is 6.75 mₑ. At the edge's own wavevector, the next band lies 0.21 eV lower. Among the states within 0.1 eV of the edge, that vertical distance falls to about 0.01 eV.", "The remaining notes are on the crystal's structure and ground state.", "The ground state's band edges weren't searched for again with spin–orbit coupling, so its gap with that may be too wide."]}, "run_times": {"this_property": ["r²SCAN single point with band energies, 7 runs (46 atoms, 16 k-points): from 9 s (bands at 1 k-point) to 3.2 min (bands at 320 k-points) on 16 vCPUs (AMD EPYC), summing to 11 min.", "BoltzTraP2, band interpolation and Boltzmann transport (46 atoms, 8 bands, 566 irreducible k-points): 11 s on 4 vCPUs (AMD EPYC).", "Together these used 3.0 vCPU-hours."]}}